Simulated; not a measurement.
{"step": "WCl5* + SiI3* → WCl4* + SiClI3*", "face": "tetragonal WSi₂(112)", "about": "Part of a network of reactions for the thermal atomic layer deposition of WSi2 on itself. The slab was cut from the crystal at rev-vdW-DF2's lattice (a = 3.226, c = 7.858 Å), and is 8.4 Å thick, with its lowest 57% of atoms held and Si outermost. In rev-vdW-DF2 it had the lowest surface energy of 19 endings of 9 low-index faces that aren't polar, each in its smallest cell, at chemical potentials midway between those of the film's equilibria with its two neighbouring solids. In rev-vdW-DF2's tests of this slab with Cl, CO and an adatom, a finer k-mesh than the energies' moved an energy of adsorption by up to 0.005 eV (0.3%), a wider cell (where the site was the same) by 0.04 eV (2.4%), and more held layers by 0.09 eV (5.5%), where the percentages are of those energies' mean size. Its outer atoms shift off their symmetric places, in patterns that lie within 0.02 eV a cell of one another. The film is taken to be this form of the crystal, though it may grow in another, or be amorphous.", "method": "Plane-wave PAW DFT in our DFT code. rev-vdW-DF2 made the structures and vibrations, from starts that learned potentials proposed, and r²SCAN+rVV10, optB88-vdW and RPBE are single points on those structures. optB88-vdW is close kin to rev-vdW-DF2, so their agreement shows little, and RPBE has no dispersion, so it binds large fragments too weakly. A star marks what is adsorbed. Each fragment is alone in its cell on a clean face, where a film that grows is crowded and rough. Energies are electronic, with no zero-point energy unless they say so. The slab is W32Si80, with its lowest 64 atoms held, in a cell of 1.66 nm² by 27.5 Å, with a dipole correction. Its k-mesh is 2×2 shifted for structures and 3×3 shifted for energies, which are extrapolated from a Gaussian smearing of 0.2 eV. Each energy had a search for lower electronic states. rev-vdW-DF2's also tested for a magnet, and the other methods have spin only where it found one. Wavenumbers are with the slab held still, so by the reduced mass the stretch of a bond to one of its atoms is too low, by up to about half where that atom is much the lighter. Reactants and products are each at their lowest found, and apart, from runs that aren't among those timed here. For a metal complex that any cycle doses, a whole silane, H2, O2, O3 and N2O, that is only among the forms in which it lands from the gas. Atoms count as bonded within 1.22 times the sum of their covalent radii plus 0.1 Å, and hollows of different stacking aren't told apart.", "search": "The learned potential PET-MAD began 36 scans and 80 guesses with the bonds half made, and refined the lowest, which it also tried at 24 other places. Another learned potential climbed from 32 copies of the lowest tops. DFT tried 4 of the lowest paths, and a lower one may exist. Moves between sites and conformers are taken to be faster than the step. One calculator jumped between all these structures, which is the likely cause of any warning on its trajectory's energy.", "known_errors": ["Against 15 barriers of small molecules on Ru, Rh, Ir and NiAl, derived from measurements (three are those of functionals that match molecular beams, one of them RPBE), the mean absolute error was 0.41 eV (46% of the mean size) in rev-vdW-DF2, 0.50 (55%) in r²SCAN+rVV10, 0.35 (39%) in optB88-vdW and 0.16 (18%) in RPBE. On average rev-vdW-DF2 put the 7 from the gas 0.56 eV (77%) too low, the 5 splittings on the surface 0.29 eV (31%) too low and the 3 recombinations 0.28 eV (22%) too high. In rev-vdW-DF2, 29 differences between them of over 0.2 eV (0.87 on average) were 58% off, and 86% had the right sign. So rev-vdW-DF2 missed our pass mark (0.2 eV and 25%, with differences under 50% off and 85% right in sign). RPBE met it. Trends between faces are barely tested. No measured case had a halogen, a precursor or a large ligand, or was on Mo or a silicide.", "In all 26 whole reactions that were checked against tabulated enthalpies (of metal halides, carbonyls and RuO₄), all four methods put the way from the gaseous precursor to the film too far uphill, by a mean 1.6 to 1.9 eV a molecule (47% to 57% of the mean size). Their spread doesn't show this error, and how it's shared among the steps is unknown.", "A random 162 steps were searched again on PET-MAD alone, about three times as hard and from another seed. In rev-vdW-DF2 its top was over 0.1 eV lower (about 14% of a typical barrier) in 24, and that much higher in 11. Only 10 of the lower ones were converged saddles that lead to the products, and those were at most 0.5 eV lower.", "As a test of the program alone, VASP made r²SCAN+rVV10 single points on the same structures for 1099 steps of smaller fragments without spin. Its barriers differed from our DFT code's by a mean 0.004 eV (0.6% of their mean size), and by at most 0.03."], "outcome": "The top is a saddle that was converged on DFT's forces, with a negative curvature along its mode. DFT relaxations from its two sides gave the structures before and after it. Those could stop at 0.05 eV/Å, so either may be a shelf and no true minimum.", "top_above_the_reactants_eV": {"rev-vdW-DF2": 1.12, "r²SCAN+rVV10": 1.42, "optB88-vdW": 1.19, "RPBE": 1.47, "range": "0.35 eV, 27% of their mean size (0.30 eV without RPBE)"}, "rates": {"about": "By transition-state theory, at kT/h over the highest in free energy of the top and the two sides, with no tunnelling, diffusion or count of equivalent paths. Where two fragments meet, a constant is per site, and is to be multiplied by both coverages. The adsorbate's atoms vibrate harmonically on a rigid slab, with imaginary modes and those under 50 cm⁻¹ raised to that, which understates the entropy of what is loosely bound.", "°C": [200, 300, 400], "forward": {"rev-vdW-DF2_zero_point_change_to_the_top_eV": -0.02, "rev-vdW-DF2_prefactor_over_the_top_at_300_°C_per_s": "4.7e+12", "log10_rate_constant_per_s": {"rev-vdW-DF2": [1.0, 3.1, 4.5], "r²SCAN+rVV10": [-2.3, 0.3, 2.2], "optB88-vdW": [0.2, 2.4, 4.0], "RPBE": [-2.7, 0.0, 1.9], "range": [3.7, 3.1, 2.6], "range_without_RPBE": [3.3, 2.8, 2.3]}}}, "in_rev-vdW-DF2": {"apart": {"WCl5*": "W to 2 Si and 1 W; Cl to 1 Si (×4)", "SiI3*": "Si to 1 Si", "SiClI3*": "Cl to 1 Si; I to 1 Si"}, "along_the_path": {"before": {"eV_against_the_top_on_the_structures_mesh": -0.01, "parting_W1–Cl4_Å": 2.65, "forming_Cl4–Si8_Å": 3.08, "bonded": "W to 2 Si and 2 W; Cl to 1 Si (×4); I to 1 Si"}, "top": {"eV_against_the_top_on_the_structures_mesh": 0.0, "parting_W1–Cl4_Å": 2.66, "forming_Cl4–Si8_Å": 3.08, "bonded": "W to 2 Si and 2 W; Cl to 1 Si (×4); I to 1 Si"}, "after": {"eV_against_the_top_on_the_structures_mesh": -2.93, "parting_W1–Cl4_Å": 4.49, "forming_Cl4–Si8_Å": 2.32, "bonded": "W to 5 Si and 2 W; Cl to 1 Si (×4); Si to 1 Si and 1 W; I to 1 Si"}}, "at_the_top": {"bonds_to_the_slab_Å": {"W1–Si(s)": [2.48, 2.98], "W1–W(s)": [3.38, 3.38], "Cl2–Si(s)": [2.2], "Cl3–Si(s)": [2.18], "Cl4–Si(s)": [2.29], "Cl5–Si(s)": [2.17], "I9–Si(s)": [2.61]}, "own_bonds_Å": {"W1–Cl2": 2.93, "W1–Cl3": 2.59, "W1–Cl4": 2.66, "W1–Cl5": 2.6, "W1–Cl6": 2.38, "I7–Si8": 2.53, "Si8–I9": 2.82, "Si8–I10": 2.63}, "bader_charge_e": -2.37, "bader_charges_e": {"W1": 1.08, "Cl2": -0.65, "Cl3": -0.66, "Cl4": -0.61, "Cl5": -0.67, "Cl6": -0.47, "I7": -0.42, "Si8": 0.76, "I9": -0.33, "I10": -0.41}, "work_function_eV": {"clean": 4.64, "with_it": 5.3}, "d_band_centre_of_the_bonded_atoms_when_clean_eV": -0.3, "largest_move_of_a_slab_atom_Å": 0.35, "wavenumbers_cm-1": "69i 12 21 24 29 39 47 59 60 69 76 88 100 103 106 114 126 140 153 169 188 193 202 242 260 279 291 298 304 311", "structure_Å": "W1 0.00 0.00 1.24; Cl2 2.80 0.27 2.05; Cl3 -2.45 0.20 2.06; Cl4 0.06 2.55 2.01; Cl5 0.26 -2.46 2.02; Cl6 0.14 0.05 3.61; I7 2.35 4.10 5.06; Si8 2.06 4.80 2.64; I9 3.94 6.91 2.62; I10 -0.07 6.35 2.72; Si(s) -0.44 -0.45 -1.68; W(s) 1.98 -1.20 -1.22; W(s) -1.21 1.97 -1.23; Si(s) 1.22 1.21 -0.56; Si(s) 3.68 0.37 0.04; Si(s) -2.94 0.59 -0.03; Si(s) 0.45 3.59 0.01; Si(s) 0.67 -3.00 -0.03; Si(s) 3.76 6.80 0.02"}}, "notes": ["WCl4* has no energy, as it relaxed to WCl2* + 2 Cl*.", "SiClI3* is taken as it lands from the gas, with no full bond from its Si to the slab. A form with one may be much lower, and may be the one in which it lands on another face.", "Whatever has over nine atoms other than H is in a wider cell than the rest. Each energy is taken against its own cell's clean slab.", "Past the top further bonds part, to give WCl3* + SiClI2* + Cl* + I*, so the path doesn't end at the equation's products, and any backward rate follows only from detailed balance."], "run_times": ["a search for a fragment's poses with the learned potential PET-MAD (118 atoms): 1,620 s on 16 vCPUs (AMD EPYC).", "a search for a step's saddles with the learned potential PET-MAD (122 atoms): 4,344 s on 16 vCPUs (Intel Xeon).", "rev-vdW-DF2 search for a saddle and its ends in our DFT code, with the learned potential PET-MAD choosing the steps, 2 runs (122 atoms): 1,243 to 14,334 s each on 16 vCPUs (AMD EPYC).", "rev-vdW-DF2 relaxation of a slab in our DFT code (112 atoms): 51 s on 16 vCPUs (AMD EPYC).", "rev-vdW-DF2 single point on a slab in our DFT code, with a search for lower electronic states, 2 runs (112 atoms): 35 to 368 s each on 16 vCPUs (AMD EPYC).", "r²SCAN+rVV10 single point on a slab in our DFT code, with a search for lower electronic states, 2 runs (112 to 122 atoms): 165 to 226 s each on 16 vCPUs (AMD EPYC).", "optB88-vdW single point on a slab in our DFT code, with a search for lower electronic states, 2 runs (112 to 122 atoms): 80 to 110 s each on 16 vCPUs (AMD EPYC).", "RPBE single point on a slab in our DFT code, with a search for lower electronic states, 2 runs (112 to 122 atoms): 62 to 105 s each on 16 vCPUs (AMD EPYC, Intel Xeon).", "searches for saddles and their ends with a learned potential, and not DFT (122 atoms): 24 s on one shared H100.", "rev-vdW-DF2 single point on a slab in our DFT code, with a search for lower electronic states (122 atoms): 361 s on 32 vCPUs (Intel Xeon).", "rev-vdW-DF2 force constants of an adsorbate by finite differences in our DFT code, 2 runs (122 atoms): 1,113 to 1,313 s each on 16 vCPUs (AMD EPYC, Intel Xeon)."]}